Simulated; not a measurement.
{"film": "amorphous Ga₂O₃", "defect": "an oxygen vacancy", "method": "Plane-wave PAW DFT in VASP 6.6.1, with the potentials In_d, Ga_d_GW, Zn, O and H, at 450 eV, in a periodic amorphous cell of about 72 metal atoms, made self-consistent at the one k-point (¼, ¼, ¼). Each run begins with a rough one in PBEsol, which in a charged cell gives a BRMIX warning, as it starts from neutral atoms. Every run is a single point at a structure that r²SCAN relaxed in our DFT code, in a cell that a learned potential had quenched. A defect's structure is a minimum from a search about one site. It needn't be the lowest there, nor its charge the stable one. The cell has one defect for about 100 O, and a uniform background cancels any charge. Its O are matched to the perfect film's by the least movement, which also names any vacant site, and a distance from the defect is from the nearest of that site and its H. The O K edge is the absorption of X-rays by one O's 1s electron, in the dipole approximation, as the mean of three polarisations. The cell is made self-consistent, without spin, with a whole 1s electron or half of one taken from that O and from the cell, in the meta-GGA r²SCAN or LAK. With that density held, the empty levels are found at four special k-points. A line's energy is its level, plus the cost in total energy of the whole hole in the same functional, plus one constant for each method, which puts crystalline ZnO's highest peak at 537.6 eV, the median of seven published spectra, which span 1.1 eV. Lines are Gaussians, 1 eV wide at half height, and there are no vibrations or excitations of a second electron. Everything is for 528 to 548 eV. The edge is where the cross-section first reaches 0.25 Mb, the mean energy is weighted by it, and a peak is a maximum that stands out by 3% of the highest. An initial-state shift is the depth of r²SCAN's 1s level with no hole, less the mean in the perfect cell. For that, the levels of the half of the atoms that lie furthest from the defect are aligned with the perfect cell's. The O is the hydroxyl's, or at a vacancy the one within 4 Å whose level the vacancy changes most, up or down. It's compared with the O at the same site of the perfect film. A film's spectrum would be the mean over all its O. The initial-state shifts aren't corrected for the charged defect's periodic images or background. In, Ga and Zn count as bonded to O within 2.65, 2.35 and 2.5 Å, and to H within 2.45, 2.2 and 2.25, and H to O within 1.3.", "film's_making": "The film is modelled by 8 cubic, periodic and stoichiometric cells of 180 atoms, with no surface and no hydrogen of their own. A learned potential cooled each from a melt, at 10 K/ps from 1,900 to 700 K, at no pressure. r²SCAN relaxed the cells to zero pressure, though a cube keeps a shear stress of about 1 GPa, and aged them: it put a vacancy (neutral, and +2) or a proton at each O, or a hydride beside each metal atom, relaxed, undid that and relaxed again, and kept any form that was over 0.04 eV lower with no O–O or metal–metal bond. A wider search can still find lower ones. A sputtered or ALD film isn't made so, and its structure may differ.", "known_errors": "At three sites in r²SCAN with a whole hole, a 3×3×3 mesh in place of the four k-points changed the cross-section by 1% on average, and moved the edge and peaks by at most 0.1 eV, though a faint peak can come or go. No larger cell was tried, and no second code has repeated a spectrum.", "lab_check": "Six measured peaks of crystalline β-Ga₂O₃, In₂O₃ and Mg(OH)₂ were compared with our nearest ones. On the scale that we had fixed beforehand, from the highest peaks of ZnO and MgO, r²SCAN's with a whole hole were 1.0 eV off on average, or 30% of the peaks' spacing, which misses our bar of 15%. That matched different peaks of MgO, so after seeing the spectra we set the scale here on ZnO alone. On it the miss is 0.5 eV (15%) with a whole hole in either functional, which is no fresh test. Half a hole does as well on the oxides, but gives no separate first peak in the hydroxide. The heights weren't checked, and we found no measured spectrum of a film like these or of a defect.", "series": "O K edges: oxygen vacancies in amorphous Ga₂O₃", "cell": {"name": "cell 3, site 104", "atoms_with_no_defect": "Ga72 O108", "side_Å": 12.74, "film's_density_g/cm³": 5.26}, "charge": "+2", "metals_about_the_vacant_site_in_the_perfect_film": "Ga3", "atoms_within_4_Å_of_the_defect_or_described_below,_by_their_numbers_in_this_cell,_xyz_in_Å": "the vacant site: 0.00 0.00 0.00; O 118: -1.48 0.69 -0.31; Ga 22: -0.57 -0.61 -1.46; O 85: 0.98 -1.21 -0.65; Ga 7: 1.65 -0.59 0.91; Ga 6: -0.86 1.25 1.30; O 171: 0.61 0.32 2.16; O 80: 0.64 2.40 0.53; O 158: 0.01 1.26 -2.45; O 175: -2.00 -0.24 2.10; Ga 39: 0.52 2.67 -1.33; O 166: -1.29 -2.56 -1.35; O 116: 3.16 0.29 0.34; O 90: -2.24 -0.34 -2.36; O 87: 0.41 -1.09 -3.20; Ga 17: -3.34 0.24 -0.91; O 73: -0.55 -3.09 1.51; Ga 24: -1.42 -1.89 2.61; O 176: 2.36 -2.10 1.70; Ga 16: 1.91 -2.00 -2.43; Ga 61: 3.36 1.04 -1.35; O 178: -1.96 2.63 1.99; O 104: 2.82 -0.20 -2.63; O 120: 2.40 2.61 -1.75; O 130: -3.59 -1.61 -0.45", "about_this_form": ["The film doesn't go back once this defect is undone, so its changes include a lasting rearrangement."], "O": "atom 178", "is": "the most changed O within 4 Å", "neighbours_(and_how_many_O_each_metal_has)": "Ga at 1.89 Å (5 O), Ga at 1.90 Å (4 O), Ga at 1.93 Å (4 O)", "from_the_defect_Å": 3.84, "in_the_perfect_film": "Ga at 1.83 Å (4 O), Ga at 1.91 Å (5 O), Ga at 1.94 Å (5 O)", "moved_from_there_Å": 0.08, "initial-state_shift_in_r²SCAN_eV": 0.67, "of_which_the_change_from_the_perfect_film_eV": 0.86, "absorption_in_the_perfect_film": {"cross-section_in_Mb_at_every_0.5_eV_from_528_eV": {"r²SCAN, whole hole": "0.00 0.00 0.00 0.00 0.00 0.00 0.00 0.01 0.05 0.17 0.46 0.87 1.24 1.28 0.91 0.61 0.52 0.54 0.61 0.69 0.72 0.72 0.69 0.67 0.65 0.66 0.69 0.79 0.85 0.77 0.63 0.53 0.45 0.36 0.33 0.33 0.34 0.31 0.30 0.31 0.31", "r²SCAN, half a hole": "0.00 0.00 0.00 0.00 0.00 0.00 0.01 0.03 0.09 0.19 0.34 0.56 0.96 1.29 1.11 0.79 0.66 0.63 0.68 0.74 0.76 0.78 0.77 0.72 0.73 0.76 0.82 0.95 1.09 1.02 0.87 0.74 0.59 0.48 0.46 0.45 0.41 0.38 0.38 0.37 0.37", "LAK, whole hole": "0.00 0.00 0.00 0.00 0.00 0.00 0.00 0.02 0.06 0.19 0.48 0.89 1.24 1.24 0.88 0.59 0.51 0.53 0.59 0.68 0.69 0.69 0.66 0.63 0.60 0.61 0.64 0.74 0.84 0.79 0.64 0.52 0.44 0.36 0.32 0.33 0.33 0.30 0.29 0.31 0.31"}, "peaks_in_eV_(and_Mb)": {"r²SCAN, whole hole": "534.3 (1.33), 538.3 (0.72), 541.9 (0.85)", "r²SCAN, half a hole": "534.5 (1.30), 538.7 (0.78), 542.1 (1.10)", "LAK, whole hole": "534.2 (1.31), 538.3 (0.69), 542.1 (0.84)"}, "edge_eV": {"r²SCAN, whole hole": 532.67, "r²SCAN, half a hole": 532.72, "LAK, whole hole": 532.63}, "mean_energy_eV": {"r²SCAN, whole hole": 539.11, "r²SCAN, half a hole": 539.57, "LAK, whole hole": 539.07}}, "absorption_with_the_defect": {"cross-section_in_Mb_at_every_0.5_eV_from_528_eV": {"r²SCAN, whole hole": "0.00 0.00 0.00 0.00 0.00 0.00 0.00 0.00 0.01 0.05 0.24 0.66 1.11 1.33 1.38 1.17 0.91 0.76 0.73 0.76 0.76 0.75 0.80 0.79 0.70 0.61 0.52 0.43 0.37 0.36 0.39 0.42 0.38 0.31 0.26 0.24 0.27 0.30 0.32 0.35 0.39", "r²SCAN, half a hole": "0.00 0.00 0.00 0.00 0.00 0.00 0.00 0.01 0.03 0.10 0.24 0.44 0.64 0.92 1.24 1.40 1.24 0.96 0.91 0.98 0.92 0.88 0.98 1.03 0.97 0.86 0.72 0.60 0.51 0.50 0.53 0.52 0.45 0.37 0.32 0.32 0.35 0.35 0.37 0.41 0.43", "LAK, whole hole": "0.00 0.00 0.00 0.00 0.00 0.00 0.00 0.00 0.01 0.06 0.27 0.70 1.12 1.32 1.34 1.12 0.89 0.76 0.71 0.72 0.71 0.72 0.76 0.75 0.68 0.59 0.51 0.43 0.37 0.35 0.38 0.42 0.38 0.31 0.25 0.23 0.26 0.29 0.31 0.34 0.38"}, "peaks_in_eV_(and_Mb)": {"r²SCAN, whole hole": "534.8 (1.39), 539.2 (0.81), 543.4 (0.42)", "r²SCAN, half a hole": "535.5 (1.40), 537.5 (0.98), 539.4 (1.03)", "LAK, whole hole": "534.8 (1.36), 539.2 (0.77), 543.5 (0.42)"}, "edge_eV": {"r²SCAN, whole hole": 533.01, "r²SCAN, half a hole": 533.03, "LAK, whole hole": 532.96}, "mean_energy_eV": {"r²SCAN, whole hole": 538.64, "r²SCAN, half a hole": 539.12, "LAK, whole hole": 538.6}}, "change_from_the_perfect_film_eV": {"edge": {"r²SCAN, whole hole": 0.34, "r²SCAN, half a hole": 0.3, "LAK, whole hole": 0.34}, "mean energy": {"r²SCAN, whole hole": -0.47, "r²SCAN, half a hole": -0.45, "LAK, whole hole": -0.47}}, "run_times": ["r²SCAN ground state, with core levels and field gradients, in VASP, 2 runs (179 to 180 atoms): 475 to 598 s each on 16 vCPUs (AMD EPYC, Intel Xeon).", "r²SCAN single point with a core hole, and its absorption at that density, in VASP, 2 runs (179 to 180 atoms): 1,821 to 1,880 s each on 16 vCPUs (AMD EPYC).", "r²SCAN single point with half a core hole, and its absorption at that density, in VASP, 2 runs (179 to 180 atoms): 1,594 to 2,082 s each on 16 vCPUs (Intel Xeon).", "LAK single point with a core hole, and its absorption at that density, in VASP, 2 runs (179 to 180 atoms): 1,842 to 2,942 s each on 16 vCPUs (AMD EPYC).", "LAK ground state, with core levels and field gradients, in VASP, 2 runs (179 to 180 atoms): 774 to 823 s each on 16 vCPUs (AMD EPYC, Intel Xeon)."]}